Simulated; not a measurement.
{"material": "amorphous Ti₀.₆P₀.₄O₂.₂ on GaN", "family": "amorphous insulators on GaN and silicon carbide", "design": {"channel": "GaN", "host": "Ti", "guest": "P", "share": 0.4, "nitrogen": 0}, "what": "one periodic stack of amorphous Ti₀.₆P₀.₄O₂.₂ and GaN(0001), with two interfaces", "formula": "Ga120Ti21H18N120O86P14", "method": "Quenched from the melt with the learned potential PET-MAD, and partly relaxed in r²SCAN with the channel's inner planes held. The barriers use this stack's line-up, HSE06 edges for the channel, and dielectric-dependent PBE0 edges for the vibrating glass. The channel is two mirrored halves, whose backs are capped with hydrogen and face each other across a gap.", "check_against_measurements": {"summary": "Barriers for holes were compared with 18 photoemission values from three groups, mostly of simple oxides on GaN. A change of insulator within one group's values was 0.63 eV off, against 1.03 eV for predicting no change, but among the metal oxides alone it was hardly better than predicting no change. Barriers for electrons failed the same check (1.6 eV off, no better than no change), and oxynitrides, the interface's own dipole and the other properties are unchecked.", "properties": {"barrier for holes": {"bar": "missed, with an error in a change of 0.63 eV, where 0.5 was allowed and predicting no change gives 1.03", "least_change_taken_as_resolved": "0.65 eV"}}, "failed": {"barrier for electrons": "an error in a change of 1.63 eV, against a bar of 0.50 and 1.60 for predicting no change"}}, "known_limit": "Against 12 measured cases on GaN and SiC, ten of this method's conduction edges were within about 0.8 eV, as often high as low. MgO's was about 3 eV too low, and that of an oxide of Al and Ti 1.5 eV too high. So a change in the barrier for electrons between insulators was no better than predicting none.", "caveats": ["By our own rule, a cell is partly crystallised if its cations' strongest Bragg peak is over half a perfect crystal's. Glassy ones have 0.15 to 0.4 of it, and some lie between.", "The hybrid's gaps of these glasses can miss those of real films by about 2 eV either way. Silica's is 9.9 eV against a measured 8.9 (Afanas'ev and Stesmans, 2000), and MgO's barriers on GaN are 2.3 eV for holes and 0.1 for electrons, against a measured 1.2 and 2.8 (Supardan and colleagues, 2019)."], "against_photoemission": "This very pair wasn't compared. In the check's TiO₂ on GaN, the insulator's conduction edge over the channel's valence edge is 0.53 eV above one group's measured value, and the barrier for holes is 0.34 eV above one group's measured value. This design may miss by another amount.", "quench_ps": 13.8, "partly_crystallised": false, "strongest_bragg_peak_of_the_cations": 0.239, "barriers_ev": {"electrons": 0.699, "holes": 2.063}, "r2scan_gap_at_one_k_point_ev": 1.641, "largest_force_left_ev_angstrom": 0.101, "structure_from_learned_potential": {"lattice_angstrom": [[9.567, 5.524, 0.0], [-9.567, 5.524, 0.0], [0.0, 0.0, 47.248]], "sites_fractional": [["Ga", 0.9983, 0.5026, 0.5934], ["Ga", 0.1698, 0.8334, 0.595], ["Ga", 0.9982, 0.9982, 0.5925], ["Ga", 0.1583, 0.3282, 0.5928], ["Ga", 0.3317, 0.6598, 0.5952], ["Ga", 0.3322, 0.1638, 0.5954], ["Ga", 0.5002, 0.5033, 0.5908], ["Ga", 0.665, 0.8312, 0.5922], ["Ga", 0.4985, 0.9982, 0.5921], ["Ga", 0.6652, 0.3347, 0.5926], ["Ga", 0.8301, 0.6676, 0.5941], ["Ga", 0.829, 0.1636, 0.5935], ["N", 0.1702, 0.667, 0.5804], ["N", 0.3331, 0.9996, 0.5801], ["N", 0.1671, 0.1659, 0.5805], ["N", 0.3255, 0.494, 0.58], ["N", 0.4946, 0.8265, 0.5802], ["N", 0.4962, 0.3325, 0.5807], ["N", 0.6684, 0.6695, 0.5778], ["N", 0.8319, 0.9991, 0.5793], ["N", 0.6646, 0.1676, 0.5796], ["N", 0.8312, 0.502, 0.5801], ["N", 0.0019, 0.8317, 0.5811], ["N", 0.9926, 0.3323, 0.5801], ["Ga", 0.1678, 0.6673, 0.5393], ["Ga", 0.3329, 0.9998, 0.539], ["Ga", 0.1675, 0.1668, 0.5391], ["Ga", 0.3318, 0.4997, 0.5387], ["Ga", 0.4987, 0.8316, 0.5389], ["Ga", 0.4991, 0.3325, 0.539], ["Ga", 0.6678, 0.6677, 0.5378], ["Ga", 0.8332, 1.0, 0.5385], ["Ga", 0.6668, 0.167, 0.5386], ["Ga", 0.8332, 0.5007, 0.5389], ["Ga", 0.0004, 0.8326, 0.5394], ["Ga", 0.9986, 0.3333, 0.5389], ["N", 0.0, 0.5, 0.5253], ["N", 0.1667, 0.8333, 0.5253], ["N", 0.0, 0.0, 0.5253], ["N", 0.1667, 0.3333, 0.5253], ["N", 0.3333, 0.6667, 0.5253], ["N", 0.3333, 0.1667, 0.5253], ["N", 0.5, 0.5, 0.5253], ["N", 0.6667, 0.8333, 0.5253], ["N", 0.5, 0.0, 0.5253], ["N", 0.6667, 0.3333, 0.5253], ["N", 0.8333, 0.6667, 0.5253], ["N", 0.8333, 0.1667, 0.5253], ["Ga", 0.0, 0.5, 0.4839], ["Ga", 0.1667, 0.8333, 0.4839], ["Ga", 0.0, 0.0, 0.4839], ["Ga", 0.1667, 0.3333, 0.4839], ["Ga", 0.3333, 0.6667, 0.4839], ["Ga", 0.3333, 0.1667, 0.4839], ["Ga", 0.5, 0.5, 0.4839], ["Ga", 0.6667, 0.8333, 0.4839], ["Ga", 0.5, 0.0, 0.4839], ["Ga", 0.6667, 0.3333, 0.4839], ["Ga", 0.8333, 0.6667, 0.4839], ["Ga", 0.8333, 0.1667, 0.4839], ["N", 0.1667, 0.6667, 0.4704], ["N", 0.3333, 1.0, 0.4704], ["N", 0.1667, 0.1667, 0.4704], ["N", 0.3333, 0.5, 0.4704], ["N", 0.5, 0.8333, 0.4704], ["N", 0.5, 0.3333, 0.4704], ["N", 0.6667, 0.6667, 0.4704], ["N", 0.8333, 1.0, 0.4704], ["N", 0.6667, 0.1667, 0.4704], ["N", 0.8333, 0.5, 0.4704], ["N", 0.0, 0.8333, 0.4704], ["N", 1.0, 0.3333, 0.4704], ["Ga", 0.1667, 0.6667, 0.4289], ["Ga", 0.3333, 1.0, 0.4289], ["Ga", 0.1667, 0.1667, 0.4289], ["Ga", 0.3333, 0.5, 0.4289], ["Ga", 0.5, 0.8333, 0.4289], ["Ga", 0.5, 0.3333, 0.4289], ["Ga", 0.6667, 0.6667, 0.4289], ["Ga", 0.8333, 1.0, 0.4289], ["Ga", 0.6667, 0.1667, 0.4289], ["Ga", 0.8333, 0.5, 0.4289], ["Ga", 0.0, 0.8333, 0.4289], ["Ga", 1.0, 0.3333, 0.4289], ["N", 0.0, 0.5, 0.4154], ["N", 0.1667, 0.8333, 0.4154], ["N", 0.0, 0.0, 0.4154], ["N", 0.1667, 0.3333, 0.4154], ["N", 0.3333, 0.6667, 0.4154], ["N", 0.3333, 0.1667, 0.4154], ["N", 0.5, 0.5, 0.4154], ["N", 0.6667, 0.8333, 0.4154], ["N", 0.5, 0.0, 0.4154], ["N", 0.6667, 0.3333, 0.4154], ["N", 0.8333, 0.6667, 0.4154], ["N", 0.8333, 0.1667, 0.4154], ["Ga", 0.0, 0.5, 0.374], ["Ga", 0.1667, 0.8333, 0.374], ["Ga", 0.0, 0.0, 0.374], ["Ga", 0.1667, 0.3333, 0.374], ["Ga", 0.3333, 0.6667, 0.374], ["Ga", 0.3333, 0.1667, 0.374], ["Ga", 0.5, 0.5, 0.374], ["Ga", 0.6667, 0.8333, 0.374], ["Ga", 0.5, 0.0, 0.374], ["Ga", 0.6667, 0.3333, 0.374], ["Ga", 0.8333, 0.6667, 0.374], ["Ga", 0.8333, 0.1667, 0.374], ["N", 0.1667, 0.6667, 0.3604], ["N", 0.3333, 1.0, 0.3604], ["N", 0.1667, 0.1667, 0.3604], ["N", 0.3333, 0.5, 0.3604], ["N", 0.5, 0.8333, 0.3604], ["N", 0.5, 0.3333, 0.3604], ["N", 0.6667, 0.6667, 0.3604], ["N", 0.8333, 1.0, 0.3604], ["N", 0.6667, 0.1667, 0.3604], ["N", 0.8333, 0.5, 0.3604], ["N", 0.0, 0.8333, 0.3604], ["N", 1.0, 0.3333, 0.3604], ["H", 0.3333, 1.0, 0.3388], ["H", 0.1667, 0.1667, 0.3388], ["H", 0.3333, 0.5, 0.3388], ["H", 0.5, 0.8333, 0.3388], ["H", 0.6667, 0.6667, 0.3388], ["H", 0.6667, 0.1667, 0.3388], ["H", 0.8333, 0.5, 0.3388], ["H", 0.0, 0.8333, 0.3388], ["H", 1.0, 0.3333, 0.3388], ["Ga", 0.9937, 0.4999, 0.0008], ["Ga", 0.1679, 0.8352, 0.9989], ["Ga", 0.0057, 0.0025, 0.0019], ["Ga", 0.1607, 0.3288, 0.0025], ["Ga", 0.3255, 0.6589, 0.9982], ["Ga", 0.3445, 0.1699, 0.9997], ["Ga", 0.4994, 0.5037, 0.0016], ["Ga", 0.6648, 0.8553, 0.9996], ["Ga", 0.517, 0.005, 0.9984], ["Ga", 0.6528, 0.3243, 0.003], ["Ga", 0.8304, 0.6726, 0.9992], ["Ga", 0.8151, 0.1616, 0.9944], ["N", 0.1634, 0.6658, 0.0123], ["N", 0.3396, 0.999, 0.0115], ["N", 0.1724, 0.1664, 0.0146], ["N", 0.3286, 0.4976, 0.0133], ["N", 0.4852, 0.8231, 0.0137], ["N", 0.496, 0.3391, 0.0165], ["N", 0.6652, 0.6788, 0.0119], ["N", 0.843, 0.0084, 0.0129], ["N", 0.6688, 0.1706, 0.0158], ["N", 0.8238, 0.5006, 0.0127], ["N", 0.0018, 0.8339, 0.014], ["N", 0.9922, 0.3306, 0.0123], ["Ga", 0.1672, 0.667, 0.0542], ["Ga", 0.3351, 0.0001, 0.0537], ["Ga", 0.168, 0.1665, 0.0553], ["Ga", 0.333, 0.5003, 0.0548], ["Ga", 0.4976, 0.8317, 0.0545], ["Ga", 0.499, 0.3335, 0.0562], ["Ga", 0.667, 0.6692, 0.054], ["Ga", 0.8347, 0.0021, 0.0542], ["Ga", 0.6676, 0.1664, 0.0556], ["Ga", 0.8317, 0.5001, 0.0545], ["Ga", 0.0006, 0.8335, 0.055], ["Ga", 0.997, 0.3316, 0.0539], ["N", 0.0, 0.5, 0.0685], ["N", 0.1667, 0.8333, 0.0685], ["N", 0.0, 0.0, 0.0685], ["N", 0.1667, 0.3333, 0.0685], ["N", 0.3333, 0.6667, 0.0685], ["N", 0.3333, 0.1667, 0.0685], ["N", 0.5, 0.5, 0.0685], ["N", 0.6667, 0.8333, 0.0685], ["N", 0.5, 0.0, 0.0685], ["N", 0.6667, 0.3333, 0.0685], ["N", 0.8333, 0.6667, 0.0685], ["N", 0.8333, 0.1667, 0.0685], ["Ga", 0.0, 0.5, 0.1099], ["Ga", 0.1667, 0.8333, 0.1099], ["Ga", 0.0, 0.0, 0.1099], ["Ga", 0.1667, 0.3333, 0.1099], ["Ga", 0.3333, 0.6667, 0.1099], ["Ga", 0.3333, 0.1667, 0.1099], ["Ga", 0.5, 0.5, 0.1099], ["Ga", 0.6667, 0.8333, 0.1099], ["Ga", 0.5, 0.0, 0.1099], ["Ga", 0.6667, 0.3333, 0.1099], ["Ga", 0.8333, 0.6667, 0.1099], ["Ga", 0.8333, 0.1667, 0.1099], ["N", 0.1667, 0.6667, 0.1235], ["N", 0.3333, 1.0, 0.1235], ["N", 0.1667, 0.1667, 0.1235], ["N", 0.3333, 0.5, 0.1235], ["N", 0.5, 0.8333, 0.1235], ["N", 0.5, 0.3333, 0.1235], ["N", 0.6667, 0.6667, 0.1235], ["N", 0.8333, 1.0, 0.1235], ["N", 0.6667, 0.1667, 0.1235], ["N", 0.8333, 0.5, 0.1235], ["N", 0.0, 0.8333, 0.1235], ["N", 1.0, 0.3333, 0.1235], ["Ga", 0.1667, 0.6667, 0.1649], ["Ga", 0.3333, 1.0, 0.1649], ["Ga", 0.1667, 0.1667, 0.1649], ["Ga", 0.3333, 0.5, 0.1649], ["Ga", 0.5, 0.8333, 0.1649], ["Ga", 0.5, 0.3333, 0.1649], ["Ga", 0.6667, 0.6667, 0.1649], ["Ga", 0.8333, 1.0, 0.1649], ["Ga", 0.6667, 0.1667, 0.1649], ["Ga", 0.8333, 0.5, 0.1649], ["Ga", 0.0, 0.8333, 0.1649], ["Ga", 1.0, 0.3333, 0.1649], ["N", 0.0, 0.5, 0.1785], ["N", 0.1667, 0.8333, 0.1785], ["N", 0.0, 0.0, 0.1785], ["N", 0.1667, 0.3333, 0.1785], ["N", 0.3333, 0.6667, 0.1785], ["N", 0.3333, 0.1667, 0.1785], ["N", 0.5, 0.5, 0.1785], ["N", 0.6667, 0.8333, 0.1785], ["N", 0.5, 0.0, 0.1785], ["N", 0.6667, 0.3333, 0.1785], ["N", 0.8333, 0.6667, 0.1785], ["N", 0.8333, 0.1667, 0.1785], ["Ga", 0.0, 0.5, 0.2199], ["Ga", 0.1667, 0.8333, 0.2199], ["Ga", 0.0, 0.0, 0.2199], ["Ga", 0.1667, 0.3333, 0.2199], ["Ga", 0.3333, 0.6667, 0.2199], ["Ga", 0.3333, 0.1667, 0.2199], ["Ga", 0.5, 0.5, 0.2199], ["Ga", 0.6667, 0.8333, 0.2199], ["Ga", 0.5, 0.0, 0.2199], ["Ga", 0.6667, 0.3333, 0.2199], ["Ga", 0.8333, 0.6667, 0.2199], ["Ga", 0.8333, 0.1667, 0.2199], ["N", 0.1667, 0.6667, 0.2334], ["N", 0.3333, 1.0, 0.2334], ["N", 0.1667, 0.1667, 0.2334], ["N", 0.3333, 0.5, 0.2334], ["N", 0.5, 0.8333, 0.2334], ["N", 0.5, 0.3333, 0.2334], ["N", 0.6667, 0.6667, 0.2334], ["N", 0.8333, 1.0, 0.2334], ["N", 0.6667, 0.1667, 0.2334], ["N", 0.8333, 0.5, 0.2334], ["N", 0.0, 0.8333, 0.2334], ["N", 1.0, 0.3333, 0.2334], ["H", 0.3333, 1.0, 0.255], ["H", 0.1667, 0.1667, 0.255], ["H", 0.3333, 0.5, 0.255], ["H", 0.5, 0.8333, 0.255], ["H", 0.6667, 0.6667, 0.255], ["H", 0.6667, 0.1667, 0.255], ["H", 0.8333, 0.5, 0.255], ["H", 0.0, 0.8333, 0.255], ["H", 1.0, 0.3333, 0.255], ["O", 0.197, 0.8361, 0.6338], ["O", 0.1171, 0.7439, 0.7406], ["O", 0.4575, 0.3217, 0.9105], ["O", 0.3767, 0.9424, 0.6822], ["O", 0.3037, 0.195, 0.9602], ["O", 0.9048, 0.7481, 0.7729], ["P", 0.3333, 0.5875, 0.6671], ["O", 0.2632, 0.0969, 0.8462], ["O", 0.1288, 0.0046, 0.7948], ["O", 0.8246, 0.2702, 0.9593], ["P", 0.8787, 0.9027, 0.8854], ["O", 0.325, 0.7215, 0.9092], ["Ti", 0.068, 0.9638, 0.8318], ["O", 0.0686, 0.8098, 0.8449], ["O", 0.1366, 0.234, 0.8195], ["Ti", 0.1358, 0.6724, 0.6535], ["P", 0.0975, 0.3123, 0.6623], ["O", 0.7893, 0.1226, 0.6318], ["P", 0.162, 0.1794, 0.9506], ["Ti", 0.6866, 0.4331, 0.8298], ["Ti", 0.3268, 0.3544, 0.8993], ["O", 0.9929, 0.0144, 0.6303], ["O", 0.6827, 0.7561, 0.7783], ["O", 0.3253, 0.7975, 0.8263], ["O", 0.119, 0.3523, 0.865], ["O", 0.0095, 0.5479, 0.6306], ["O", 0.0996, 0.9608, 0.6712], ["O", 0.7381, 0.177, 0.7184], ["O", 0.6797, 0.0475, 0.8425], ["Ti", 0.097, 0.7974, 0.774], ["O", 0.7599, 0.935, 0.8877], ["O", 0.9813, 0.529, 0.962], ["O", 0.8488, 0.9039, 0.6744], ["O", 0.3118, 0.6145, 0.9587], ["O", 0.0494, 0.6757, 0.6854], ["O", 0.7222, 0.077, 0.7768], ["Ti", 0.5293, 0.3397, 0.9476], ["P", 0.4031, 0.896, 0.8005], ["P", 0.2947, 0.5991, 0.9264], ["O", 0.8008, 0.4531, 0.6767], ["O", 0.5295, 0.2119, 0.9722], ["O", 0.5128, 0.5788, 0.6255], ["P", 0.6567, 0.9928, 0.6429], ["O", 0.8578, 0.7294, 0.9615], ["Ti", 0.4365, 0.214, 0.7244], ["O", 0.3777, 0.5234, 0.9149], ["O", 0.2171, 0.3493, 0.7685], ["O", 0.6651, 0.3412, 0.6313], ["Ti", 0.6389, 0.8843, 0.7599], ["Ti", 0.0877, 0.6015, 0.716], ["O", 0.9166, 0.4717, 0.7267], ["P", 0.7947, 0.7392, 0.7941], ["O", 0.5936, 0.4727, 0.6654], ["Ti", 0.292, 0.0397, 0.6657], ["O", 0.6154, 0.3682, 0.73], ["O", 0.5344, 0.8636, 0.729], ["P", 0.8557, 0.4095, 0.9466], ["O", 0.8727, 0.8548, 0.8162], ["P", 0.3802, 0.2474, 0.8418], ["O", 0.53, 0.2818, 0.8486], ["O", 0.9717, 0.3139, 0.7693], ["Ti", 0.8309, 0.0967, 0.8635], ["O", 0.0557, 0.5693, 0.8645], ["O", 0.0657, 0.6558, 0.799], ["P", 0.0843, 0.3239, 0.8332], ["Ti", 0.0158, 0.4176, 0.8911], ["Ti", 0.2395, 0.2065, 0.785], ["O", 0.9715, 0.017, 0.8615], ["Ti", 0.6433, 0.6562, 0.6515], ["O", 0.3931, 0.2879, 0.8098], ["O", 0.0455, 0.0311, 0.9601], ["O", 0.7977, 0.5093, 0.8584], ["O", 0.1357, 0.2902, 0.9635], ["O", 0.997, 0.7121, 0.9083], ["O", 0.0578, 0.1627, 0.6734], ["O", 0.5145, 0.4734, 0.9637], ["O", 0.7905, 0.684, 0.6311], ["O", 0.9217, 0.2346, 0.8306], ["O", 0.6482, 0.9929, 0.6747], ["P", 0.9886, 0.9985, 0.6625], ["O", 0.7382, 0.3278, 0.8101], ["O", 0.7192, 0.5917, 0.8081], ["O", 0.1015, 0.3077, 0.63], ["O", 0.6584, 0.8583, 0.632], ["O", 0.4708, 0.0769, 0.7307], ["O", 0.4845, 0.8359, 0.7863], ["O", 0.2912, 0.8958, 0.7816], ["O", 0.5009, 0.0499, 0.8086], ["O", 0.2468, 0.6324, 0.6852], ["O", 0.2982, 0.6292, 0.6368], ["O", 0.5839, 0.2428, 0.6805], ["O", 0.8867, 0.4265, 0.9145], ["O", 0.1527, 0.8504, 0.9602], ["Ti", 0.8557, 0.1573, 0.7427], ["Ti", 0.1487, 0.6397, 0.8295], ["O", 0.9651, 0.9303, 0.9115], ["O", 0.3196, 0.1886, 0.755], ["O", 0.3352, 0.1393, 0.6336], ["O", 0.2651, 0.4218, 0.6692], ["O", 0.6577, 0.9925, 0.9752], ["Ti", 0.5269, 0.9908, 0.7046], ["P", 0.6571, 0.3769, 0.662], ["P", 0.106, 0.3628, 0.7513], ["O", 0.8081, 0.9783, 0.7411], ["O", 0.0434, 0.2456, 0.7284], ["O", 0.7281, 0.4316, 0.948], ["O", 0.1716, 0.5083, 0.7387], ["O", 0.3542, 0.3485, 0.8598], ["O", 0.3267, 0.1679, 0.6936], ["Ti", 0.7484, 0.352, 0.7114], ["O", 0.1446, 0.4715, 0.8195], ["O", 0.0167, 0.3698, 0.6755], ["O", 0.8729, 0.2308, 0.8873], ["O", 0.4841, 0.6569, 0.6751], ["Ti", 0.9482, 0.6738, 0.8733], ["Ti", 0.6999, 0.1471, 0.8104], ["Ti", 0.0059, 0.8239, 0.9405], ["O", 0.173, 0.2036, 0.9182], ["O", 0.526, 0.9891, 0.6303], ["O", 0.1409, 0.4703, 0.9193], ["O", 0.8308, 0.7577, 0.8732]]}, "structure_after_r2scan": {"lattice_angstrom": [[9.567, 5.524, 0.0], [-9.567, 5.524, 0.0], [0.0, 0.0, 47.248]], "sites_fractional": [["Ga", 0.9996, 0.502, 0.5938], ["Ga", 0.1711, 0.833, 0.5953], ["Ga", 0.0006, 0.9989, 0.5931], ["Ga", 0.1607, 0.3286, 0.5927], ["Ga", 0.3327, 0.6607, 0.5948], ["Ga", 0.3343, 0.163, 0.5959], ["Ga", 0.5004, 0.5013, 0.5906], ["Ga", 0.667, 0.8316, 0.5924], ["Ga", 0.5003, 0.9978, 0.5928], ["Ga", 0.6667, 0.3337, 0.593], ["Ga", 0.831, 0.6674, 0.5945], ["Ga", 0.8309, 0.1633, 0.5937], ["N", 0.1707, 0.6666, 0.5805], ["N", 0.3349, 0.9989, 0.5804], ["N", 0.1694, 0.1659, 0.5807], ["N", 0.3275, 0.4953, 0.5801], ["N", 0.4967, 0.827, 0.5803], ["N", 0.4982, 0.3314, 0.5808], ["N", 0.6684, 0.6689, 0.5784], ["N", 0.8343, 0.9989, 0.5796], ["N", 0.6662, 0.1669, 0.5799], ["N", 0.8325, 0.5016, 0.5805], ["N", 0.0028, 0.8314, 0.5814], ["N", 0.9945, 0.332, 0.5803], ["Ga", 0.1678, 0.6672, 0.5393], ["Ga", 0.3332, 0.9998, 0.5392], ["Ga", 0.1677, 0.1666, 0.5392], ["Ga", 0.3319, 0.4999, 0.5386], ["Ga", 0.499, 0.8319, 0.5389], ["Ga", 0.4993, 0.3321, 0.5391], ["Ga", 0.6679, 0.6678, 0.538], ["Ga", 0.8337, 0.0, 0.5386], ["Ga", 0.6668, 0.1668, 0.5388], ["Ga", 0.8334, 0.5007, 0.5391], ["Ga", 0.0005, 0.8326, 0.5396], ["Ga", 0.9986, 0.3332, 0.539], ["N", 0.0, 0.5, 0.5253], ["N", 0.1667, 0.8333, 0.5253], ["N", 0.0, 0.0, 0.5253], ["N", 0.1667, 0.3333, 0.5253], ["N", 0.3333, 0.6667, 0.5253], ["N", 0.3333, 0.1667, 0.5253], ["N", 0.5, 0.5, 0.5253], ["N", 0.6667, 0.8333, 0.5253], ["N", 0.5, 0.0, 0.5253], ["N", 0.6667, 0.3333, 0.5253], ["N", 0.8333, 0.6667, 0.5253], ["N", 0.8333, 0.1667, 0.5253], ["Ga", 0.0, 0.5, 0.4839], ["Ga", 0.1667, 0.8333, 0.4839], ["Ga", 0.0, 0.0, 0.4839], ["Ga", 0.1667, 0.3333, 0.4839], ["Ga", 0.3333, 0.6667, 0.4839], ["Ga", 0.3333, 0.1667, 0.4839], ["Ga", 0.5, 0.5, 0.4839], ["Ga", 0.6667, 0.8333, 0.4839], ["Ga", 0.5, 0.0, 0.4839], ["Ga", 0.6667, 0.3333, 0.4839], ["Ga", 0.8333, 0.6667, 0.4839], ["Ga", 0.8333, 0.1667, 0.4839], ["N", 0.1667, 0.6667, 0.4704], ["N", 0.3333, 1.0, 0.4704], ["N", 0.1667, 0.1667, 0.4704], ["N", 0.3333, 0.5, 0.4704], ["N", 0.5, 0.8333, 0.4704], ["N", 0.5, 0.3333, 0.4704], ["N", 0.6667, 0.6667, 0.4704], ["N", 0.8333, 1.0, 0.4704], ["N", 0.6667, 0.1667, 0.4704], ["N", 0.8333, 0.5, 0.4704], ["N", 0.0, 0.8333, 0.4704], ["N", 1.0, 0.3333, 0.4704], ["Ga", 0.1667, 0.6667, 0.4289], ["Ga", 0.3333, 1.0, 0.4289], ["Ga", 0.1667, 0.1667, 0.4289], ["Ga", 0.3333, 0.5, 0.4289], ["Ga", 0.5, 0.8333, 0.4289], ["Ga", 0.5, 0.3333, 0.4289], ["Ga", 0.6667, 0.6667, 0.4289], ["Ga", 0.8333, 1.0, 0.4289], ["Ga", 0.6667, 0.1667, 0.4289], ["Ga", 0.8333, 0.5, 0.4289], ["Ga", 0.0, 0.8333, 0.4289], ["Ga", 1.0, 0.3333, 0.4289], ["N", 0.0, 0.5, 0.4154], ["N", 0.1667, 0.8333, 0.4154], ["N", 0.0, 0.0, 0.4154], ["N", 0.1667, 0.3333, 0.4154], ["N", 0.3333, 0.6667, 0.4154], ["N", 0.3333, 0.1667, 0.4154], ["N", 0.5, 0.5, 0.4154], ["N", 0.6667, 0.8333, 0.4154], ["N", 0.5, 0.0, 0.4154], ["N", 0.6667, 0.3333, 0.4154], ["N", 0.8333, 0.6667, 0.4154], ["N", 0.8333, 0.1667, 0.4154], ["Ga", 0.0, 0.5, 0.374], ["Ga", 0.1667, 0.8333, 0.374], ["Ga", 0.0, 0.0, 0.374], ["Ga", 0.1667, 0.3333, 0.374], ["Ga", 0.3333, 0.6667, 0.374], ["Ga", 0.3333, 0.1667, 0.374], ["Ga", 0.5, 0.5, 0.374], ["Ga", 0.6667, 0.8333, 0.374], ["Ga", 0.5, 0.0, 0.374], ["Ga", 0.6667, 0.3333, 0.374], ["Ga", 0.8333, 0.6667, 0.374], ["Ga", 0.8333, 0.1667, 0.374], ["N", 0.1667, 0.6667, 0.3604], ["N", 0.3333, 1.0, 0.3604], ["N", 0.1667, 0.1667, 0.3604], ["N", 0.3333, 0.5, 0.3604], ["N", 0.5, 0.8333, 0.3604], ["N", 0.5, 0.3333, 0.3604], ["N", 0.6667, 0.6667, 0.3604], ["N", 0.8333, 1.0, 0.3604], ["N", 0.6667, 0.1667, 0.3604], ["N", 0.8333, 0.5, 0.3604], ["N", 0.0, 0.8333, 0.3604], ["N", 1.0, 0.3333, 0.3604], ["H", 0.3333, 1.0, 0.3388], ["H", 0.1667, 0.1667, 0.3388], ["H", 0.3333, 0.5, 0.3388], ["H", 0.5, 0.8333, 0.3388], ["H", 0.6667, 0.6667, 0.3388], ["H", 0.6667, 0.1667, 0.3388], ["H", 0.8333, 0.5, 0.3388], ["H", 0.0, 0.8333, 0.3388], ["H", 1.0, 0.3333, 0.3388], ["Ga", 0.9958, 0.5012, 0.0007], ["Ga", 0.1705, 0.8367, 0.9993], ["Ga", 0.0076, 0.0037, 0.002], ["Ga", 0.1618, 0.3297, 0.0025], ["Ga", 0.3279, 0.6595, 0.9985], ["Ga", 0.3447, 0.1718, 0.0002], ["Ga", 0.5021, 0.5042, 0.0015], ["Ga", 0.6664, 0.8562, 0.9995], ["Ga", 0.5183, 0.0056, 0.9985], ["Ga", 0.6555, 0.3255, 0.0033], ["Ga", 0.8332, 0.6743, 0.9993], ["Ga", 0.8163, 0.162, 0.9945], ["N", 0.1658, 0.6669, 0.0124], ["N", 0.342, 0.0018, 0.0115], ["N", 0.1734, 0.1677, 0.0148], ["N", 0.3308, 0.4978, 0.0132], ["N", 0.4872, 0.8241, 0.0139], ["N", 0.4977, 0.3395, 0.0166], ["N", 0.6676, 0.6802, 0.0117], ["N", 0.8446, 0.0091, 0.0129], ["N", 0.6702, 0.1709, 0.016], ["N", 0.8258, 0.5017, 0.0126], ["N", 0.0042, 0.8355, 0.0141], ["N", 0.9937, 0.3318, 0.0122], ["Ga", 0.1674, 0.6672, 0.0543], ["Ga", 0.3355, 0.0004, 0.0538], ["Ga", 0.1679, 0.1667, 0.0555], ["Ga", 0.3333, 0.5002, 0.0548], ["Ga", 0.4978, 0.8319, 0.0547], ["Ga", 0.4991, 0.3336, 0.0564], ["Ga", 0.6673, 0.6695, 0.054], ["Ga", 0.835, 0.0023, 0.0543], ["Ga", 0.6677, 0.1664, 0.0558], ["Ga", 0.832, 0.5004, 0.0546], ["Ga", 0.0007, 0.8337, 0.055], ["Ga", 0.9971, 0.3317, 0.0539], ["N", 0.0, 0.5, 0.0685], ["N", 0.1667, 0.8333, 0.0685], ["N", 0.0, 0.0, 0.0685], ["N", 0.1667, 0.3333, 0.0685], ["N", 0.3333, 0.6667, 0.0685], ["N", 0.3333, 0.1667, 0.0685], ["N", 0.5, 0.5, 0.0685], ["N", 0.6667, 0.8333, 0.0685], ["N", 0.5, 0.0, 0.0685], ["N", 0.6667, 0.3333, 0.0685], ["N", 0.8333, 0.6667, 0.0685], ["N", 0.8333, 0.1667, 0.0685], ["Ga", 0.0, 0.5, 0.1099], ["Ga", 0.1667, 0.8333, 0.1099], ["Ga", 0.0, 0.0, 0.1099], ["Ga", 0.1667, 0.3333, 0.1099], ["Ga", 0.3333, 0.6667, 0.1099], ["Ga", 0.3333, 0.1667, 0.1099], ["Ga", 0.5, 0.5, 0.1099], ["Ga", 0.6667, 0.8333, 0.1099], ["Ga", 0.5, 0.0, 0.1099], ["Ga", 0.6667, 0.3333, 0.1099], ["Ga", 0.8333, 0.6667, 0.1099], ["Ga", 0.8333, 0.1667, 0.1099], ["N", 0.1667, 0.6667, 0.1235], ["N", 0.3333, 1.0, 0.1235], ["N", 0.1667, 0.1667, 0.1235], ["N", 0.3333, 0.5, 0.1235], ["N", 0.5, 0.8333, 0.1235], ["N", 0.5, 0.3333, 0.1235], ["N", 0.6667, 0.6667, 0.1235], ["N", 0.8333, 1.0, 0.1235], ["N", 0.6667, 0.1667, 0.1235], ["N", 0.8333, 0.5, 0.1235], ["N", 0.0, 0.8333, 0.1235], ["N", 1.0, 0.3333, 0.1235], ["Ga", 0.1667, 0.6667, 0.1649], ["Ga", 0.3333, 1.0, 0.1649], ["Ga", 0.1667, 0.1667, 0.1649], ["Ga", 0.3333, 0.5, 0.1649], ["Ga", 0.5, 0.8333, 0.1649], ["Ga", 0.5, 0.3333, 0.1649], ["Ga", 0.6667, 0.6667, 0.1649], ["Ga", 0.8333, 1.0, 0.1649], ["Ga", 0.6667, 0.1667, 0.1649], ["Ga", 0.8333, 0.5, 0.1649], ["Ga", 0.0, 0.8333, 0.1649], ["Ga", 1.0, 0.3333, 0.1649], ["N", 0.0, 0.5, 0.1785], ["N", 0.1667, 0.8333, 0.1785], ["N", 0.0, 0.0, 0.1785], ["N", 0.1667, 0.3333, 0.1785], ["N", 0.3333, 0.6667, 0.1785], ["N", 0.3333, 0.1667, 0.1785], ["N", 0.5, 0.5, 0.1785], ["N", 0.6667, 0.8333, 0.1785], ["N", 0.5, 0.0, 0.1785], ["N", 0.6667, 0.3333, 0.1785], ["N", 0.8333, 0.6667, 0.1785], ["N", 0.8333, 0.1667, 0.1785], ["Ga", 0.0, 0.5, 0.2199], ["Ga", 0.1667, 0.8333, 0.2199], ["Ga", 0.0, 0.0, 0.2199], ["Ga", 0.1667, 0.3333, 0.2199], ["Ga", 0.3333, 0.6667, 0.2199], ["Ga", 0.3333, 0.1667, 0.2199], ["Ga", 0.5, 0.5, 0.2199], ["Ga", 0.6667, 0.8333, 0.2199], ["Ga", 0.5, 0.0, 0.2199], ["Ga", 0.6667, 0.3333, 0.2199], ["Ga", 0.8333, 0.6667, 0.2199], ["Ga", 0.8333, 0.1667, 0.2199], ["N", 0.1667, 0.6667, 0.2334], ["N", 0.3333, 1.0, 0.2334], ["N", 0.1667, 0.1667, 0.2334], ["N", 0.3333, 0.5, 0.2334], ["N", 0.5, 0.8333, 0.2334], ["N", 0.5, 0.3333, 0.2334], ["N", 0.6667, 0.6667, 0.2334], ["N", 0.8333, 1.0, 0.2334], ["N", 0.6667, 0.1667, 0.2334], ["N", 0.8333, 0.5, 0.2334], ["N", 0.0, 0.8333, 0.2334], ["N", 1.0, 0.3333, 0.2334], ["H", 0.3333, 1.0, 0.255], ["H", 0.1667, 0.1667, 0.255], ["H", 0.3333, 0.5, 0.255], ["H", 0.5, 0.8333, 0.255], ["H", 0.6667, 0.6667, 0.255], ["H", 0.6667, 0.1667, 0.255], ["H", 0.8333, 0.5, 0.255], ["H", 0.0, 0.8333, 0.255], ["H", 1.0, 0.3333, 0.255], ["O", 0.2019, 0.8324, 0.634], ["O", 0.1282, 0.7457, 0.7428], ["O", 0.4614, 0.3197, 0.9101], ["O", 0.386, 0.9391, 0.6834], ["O", 0.3087, 0.198, 0.9607], ["O", 0.915, 0.7445, 0.7754], ["P", 0.3417, 0.5902, 0.667], ["O", 0.2755, 0.1061, 0.847], ["O", 0.1412, 0.0028, 0.794], ["O", 0.8278, 0.2739, 0.959], ["P", 0.8783, 0.8955, 0.8864], ["O", 0.347, 0.7301, 0.9106], ["Ti", 0.0764, 0.9816, 0.832], ["O", 0.0734, 0.8334, 0.8473], ["O", 0.1278, 0.2059, 0.8206], ["Ti", 0.1418, 0.6708, 0.6538], ["P", 0.109, 0.3136, 0.6623], ["O", 0.7945, 0.118, 0.632], ["P", 0.1666, 0.18, 0.9507], ["Ti", 0.7036, 0.4378, 0.8312], ["Ti", 0.3331, 0.3553, 0.8994], ["O", 0.0066, 0.0104, 0.6313], ["O", 0.6899, 0.7501, 0.7792], ["O", 0.3379, 0.7887, 0.8275], ["O", 0.1173, 0.3384, 0.8648], ["O", 0.016, 0.5437, 0.6314], ["O", 0.1138, 0.9614, 0.6726], ["O", 0.7509, 0.1739, 0.7194], ["O", 0.6782, 0.0462, 0.8447], ["Ti", 0.1075, 0.7991, 0.7762], ["O", 0.7577, 0.9252, 0.8897], ["O", 0.9867, 0.5317, 0.9619], ["O", 0.8682, 0.9191, 0.6768], ["O", 0.3161, 0.6115, 0.9591], ["O", 0.0595, 0.6752, 0.6869], ["O", 0.7303, 0.0753, 0.7779], ["Ti", 0.5382, 0.3426, 0.9471], ["P", 0.4138, 0.8915, 0.8022], ["P", 0.3093, 0.6029, 0.9266], ["O", 0.8124, 0.4486, 0.6765], ["O", 0.5397, 0.2183, 0.9718], ["O", 0.5073, 0.5542, 0.6271], ["P", 0.6617, 0.9883, 0.6431], ["O", 0.865, 0.7282, 0.9615], ["Ti", 0.4574, 0.2165, 0.7244], ["O", 0.3906, 0.5244, 0.9162], ["O", 0.2229, 0.3431, 0.77], ["O", 0.6699, 0.3349, 0.632], ["Ti", 0.65, 0.883, 0.7611], ["Ti", 0.1036, 0.6074, 0.7173], ["O", 0.9339, 0.4731, 0.7278], ["P", 0.8051, 0.7428, 0.7957], ["O", 0.5994, 0.4611, 0.6677], ["Ti", 0.3052, 0.0412, 0.6665], ["O", 0.6378, 0.368, 0.7302], ["O", 0.5477, 0.8645, 0.7301], ["P", 0.8624, 0.4133, 0.9461], ["O", 0.881, 0.8669, 0.8161], ["P", 0.3899, 0.2566, 0.842], ["O", 0.5405, 0.293, 0.849], ["O", 0.9808, 0.3126, 0.7703], ["Ti", 0.8253, 0.0879, 0.8661], ["O", 0.0755, 0.5743, 0.8634], ["O", 0.0771, 0.6568, 0.8025], ["P", 0.0811, 0.3036, 0.8333], ["Ti", 0.0242, 0.418, 0.8905], ["Ti", 0.2514, 0.2008, 0.7844], ["O", 0.967, 0.013, 0.8629], ["Ti", 0.639, 0.6366, 0.6521], ["O", 0.3991, 0.2946, 0.81], ["O", 0.0512, 0.0315, 0.9604], ["O", 0.8162, 0.5071, 0.8597], ["O", 0.1378, 0.2894, 0.9636], ["O", 0.014, 0.718, 0.9076], ["O", 0.0833, 0.1689, 0.6733], ["O", 0.5226, 0.4742, 0.9639], ["O", 0.7903, 0.6764, 0.632], ["O", 0.919, 0.2198, 0.8311], ["O", 0.6551, 0.9888, 0.6749], ["P", 0.0055, 0.0031, 0.6635], ["O", 0.7485, 0.3266, 0.8115], ["O", 0.7345, 0.6003, 0.8118], ["O", 0.1082, 0.3081, 0.6302], ["O", 0.6614, 0.8526, 0.6323], ["O", 0.4855, 0.0767, 0.7319], ["O", 0.4973, 0.8346, 0.7877], ["O", 0.3005, 0.89, 0.7837], ["O", 0.5088, 0.0459, 0.8102], ["O", 0.2567, 0.6332, 0.686], ["O", 0.3064, 0.6327, 0.6372], ["O", 0.5972, 0.2352, 0.6813], ["O", 0.9013, 0.4318, 0.9143], ["O", 0.1593, 0.8524, 0.9606], ["Ti", 0.8669, 0.1543, 0.744], ["Ti", 0.1664, 0.6214, 0.8287], ["O", 0.967, 0.9279, 0.9123], ["O", 0.3425, 0.1947, 0.7552], ["O", 0.3435, 0.138, 0.6341], ["O", 0.2751, 0.4255, 0.669], ["O", 0.6592, 0.994, 0.9752], ["Ti", 0.5381, 0.9897, 0.7051], ["P", 0.6662, 0.3691, 0.6628], ["P", 0.116, 0.3622, 0.7525], ["O", 0.8243, 0.9768, 0.744], ["O", 0.0542, 0.2462, 0.7294], ["O", 0.7364, 0.4373, 0.9458], ["O", 0.1841, 0.5092, 0.7407], ["O", 0.3622, 0.3576, 0.8597], ["O", 0.3428, 0.1696, 0.6942], ["Ti", 0.7698, 0.352, 0.7116], ["O", 0.1478, 0.4478, 0.8182], ["O", 0.0246, 0.3645, 0.6764], ["O", 0.8773, 0.23, 0.8884], ["O", 0.4925, 0.6581, 0.6752], ["Ti", 0.9642, 0.6825, 0.8727], ["Ti", 0.7088, 0.1457, 0.8118], ["Ti", 0.0129, 0.8234, 0.9405], ["O", 0.178, 0.2043, 0.9184], ["O", 0.5311, 0.9868, 0.6309], ["O", 0.1556, 0.4765, 0.9173], ["O", 0.8319, 0.7504, 0.8746]]}, "definitions": "The barrier for holes is the channel's valence edge less the insulator's, and that for electrons is the insulator's conduction edge less the channel's. By our own rule, the glass's valence edge passes over one filled level for every 20 anions, which in oxides usually puts it 0.2 to 0.7 eV under the highest, and with nitrogen can put it further. Its conduction edge passes over up to as many empty levels that are spread over fewer than ten atoms.", "run_times": ["r²SCAN and HSE06 on the channel's crystal (4 atoms): 11 s on 16 vCPUs (Intel Xeon).", "melt, quench and vibrations of the glass with PET-MAD, 6 runs (112 atoms): 2,794 to 4,199 s each on 4 vCPUs (AMD EPYC).", "r²SCAN relaxation of the glass in the DFT code, 6 runs (112 atoms): 216 to 617 s each on 16 vCPUs (AMD EPYC, Intel Xeon).", "levels of the glass in the DFT code, once with HSE06 and twice with dielectric-dependent PBE0, 6 runs (112 atoms): 343 to 1,052 s each on 16 vCPUs (AMD EPYC, Intel Xeon).", "melt and quench of the insulator on the channel with PET-MAD, 10 runs (289 atoms): 825 to 2,296 s each on 16 vCPUs (AMD EPYC, Intel Xeon).", "r²SCAN relaxation of the stack in the DFT code, 10 runs (379 atoms): 388 to 949 s each on 16 vCPUs (AMD EPYC, Intel Xeon)."]}